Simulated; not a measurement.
{"formula": "Ba2Mg2Sb3", "space_group": "C2/m", "property": "spin–orbit splittings at the band edges", "method": {"name": "r²SCAN with spin–orbit coupling", "program": "dft", "known_error": "In our tests on 11 semiconductors with no atom heavier than tellurium, r²SCAN's split-off energies were typically 5% under the measured ones (in Carrier and Wei, arXiv:cond-mat/0403409), while its gaps are usually too narrow, and its spin splittings have had only one test against measurement (Sakano et al., arXiv:1205.3005)."}, "notes": ["The bands, and so the gap, were made self-consistent with spin–orbit coupling, with no atom moved.", "The crystal has an inversion, which with time reversal keeps every level twofold, so no band's spins are split.", "Coordinates of k are in the reciprocal axes of the conventional cell."], "caution": "The crystal's structure or ground state is in some doubt; see the notes after the results.", "structure": {"cell": {"a": 18.174, "b": 4.817, "c": 13.476, "beta": 126.14}, "sites": [["Ba", "4i", 0.1088, 0, 0.4554], ["Ba", "4i", 0.2327, 0, 0.8346], ["Mg", "4i", 0.0855, 0, 0.1526], ["Mg", "4i", 0.4636, 0, 0.1847], ["Sb", "4i", 0.111, 0, 0.9598], ["Sb", "4i", 0.3466, 0, 0.6992], ["Sb", "4i", 0.4252, 0, 0.3727]], "relaxed_in": "r²SCAN+rVV10", "starting_structure": "a calculated one from the Alexandria database"}, "values": {"r²SCAN_gap_without_the_coupling_eV": 0.5, "r²SCAN_gap_with_the_coupling_eV": 0.47, "valence_top_at": "near k = (0.48, 0, 0.17)", "conduction_bottom_at": "zone-boundary point k = (1, 0, −0.5)", "valence_spin_splitting_meV": 0, "valence_spin_splitting_coefficient_α_eV_Å": 0, "conduction_spin_splitting_meV": 0, "conduction_spin_splitting_coefficient_α_eV_Å": 0}, "ground_state": {"method": "r²SCAN+rVV10", "program": "dft", "energy_above_hull_meV_per_atom": 0, "magnetic_order": "none"}, "notes_on_the_results": {"notes": ["Without the coupling, neither edge is a threefold level that lies clear of the other bands, so no split-off energy is given.", "The remaining notes are on the crystal's structure and ground state.", "In r²SCAN+rVV10, a gap as narrow as this crystal's is often half the real one, or less."]}, "run_times": {"this_property": ["r²SCAN single point, 2 runs (14 atoms): 13 s (24 k-points) and 26 s (80 k-points) on 4 vCPUs (AMD EPYC).", "r²SCAN single point with band energies, 3 runs (14 atoms, 60 k-points): from 7 s (bands at 22 k-points) to 22 s (bands at 89 k-points) on 16 vCPUs (AMD EPYC), summing to 37 s.", "r²SCAN+SOC single point with band energies (14 atoms, 36 k-points, with a search for the band edges over many further k-points): 29 s on 16 vCPUs (AMD EPYC).", "Together these used 20 vCPU-minutes."]}}